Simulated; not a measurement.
{"formula": "CsTl2SF", "space_group": "P2_1/m", "property": "spin–orbit splittings at the band edges", "method": {"name": "r²SCAN with spin–orbit coupling", "program": "dft", "known_error": "In our tests on 11 semiconductors with no atom heavier than tellurium, r²SCAN's split-off energies were typically 5% under the measured ones (in Carrier and Wei, arXiv:cond-mat/0403409), while its gaps are usually too narrow, and its spin splittings have had only one test against measurement (Sakano et al., arXiv:1205.3005)."}, "notes": ["The bands, and so the gap, were made self-consistent with spin–orbit coupling, with no atom moved.", "The crystal has an inversion, which with time reversal keeps every level twofold, so no band's spins are split.", "Coordinates of k are in the reciprocal axes of the conventional cell.", "The remaining notes are on the crystal's structure and ground state.", "Without spin–orbit coupling, the gap in r²SCAN+rVV10 of a halide of Tl or Pb is typically about 10% too narrow.", "With spin–orbit coupling a gap in r²SCAN+rVV10 is usually too narrow, so it needn't be nearer the real one than the gap without."], "caution": "The crystal's structure or ground state is in some doubt; see the notes after the results.", "values": {"r²SCAN_gap_without_the_coupling_eV": 1.34, "r²SCAN_gap_with_the_coupling_eV": 1.22, "valence_top_at": "zone-boundary point k = (0.5, 0, −0.5)", "conduction_bottom_at": "near k = (0.5, 0.49, −0.5)", "valence_spin_splitting_meV": 0, "valence_spin_splitting_coefficient_α_eV_Å": 0, "conduction_spin_splitting_meV": 0, "conduction_spin_splitting_coefficient_α_eV_Å": 0}, "structure": {"cell": {"a": 8.064, "b": 4.101, "c": 9.296, "beta": 101.24}, "sites": [["Cs", "2e", 0.0383, 0.25, 0.3069], ["Tl", "2e", 0.5446, 0.25, 0.3481], ["Tl", "2e", 0.6942, 0.25, 0.9545], ["S", "2e", 0.3361, 0.25, 0.8357], ["F", "2e", 0.8091, 0.25, 0.5044]], "relaxed_in": "r²SCAN+rVV10", "starting_structure": "a calculated one from the Alexandria database"}, "ground_state": {"method": "r²SCAN+rVV10", "program": "dft", "energy_above_hull_meV_per_atom": 58, "magnetic_order": "none"}, "notes_on_the_results": {"notes": ["Without the coupling, neither edge is a threefold level that lies clear of the other bands, so no split-off energy is given.", "The remaining notes are on the crystal's structure and ground state.", "The crystal's strongest bonds, judged by their lengths, formed layers before its relaxation, and now form a three-dimensional network."]}, "run_times": {"this_property": ["r²SCAN single point, 2 runs (10 atoms): 12 s (36 k-points) and 18 s (120 k-points) on 4 vCPUs (Intel Xeon).", "r²SCAN single point with band energies (10 atoms, 36 k-points, bands at 94 k-points): 16 s on 16 vCPUs (Intel Xeon).", "r²SCAN single point with band energies (10 atoms, 36 k-points, bands at 48 k-points): 21 s on 4 vCPUs (Intel Xeon).", "r²SCAN+SOC single point with band energies (10 atoms, 36 k-points, with a search for the band edges over many further k-points): 13 s on 16 vCPUs (Intel Xeon).", "Together these used 11 vCPU-minutes."]}}